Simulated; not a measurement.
{"formula": "Ba8Pd2As", "space_group": "P-1", "property": "magnetic ground state among collinear orders", "method": {"name": "r²SCAN+rVV10", "program": "dft", "known_error": "On metals with no moment on V to Ni or in an f shell in our tests, it told rightly whether a magnet has a net moment or is an antiferromagnet in 4 of 7, gave moments to 7 of 18 that have no magnetic order, and made weak magnets' moments several times too large. Its competing phases and elements may have used any of our builds. Put on one zero, their energies agreed within 0.13 meV per atom in nine of ten, but about one magnetic run in fifty ended in another state."}, "notes": ["The moments are spins alone, and a site's is that within a sphere whose radius is about 0.4 of its atom's shortest bond.", "A label such as Ba1 counts that element's sites, in the structure's order.", "The polarisation is averaged over about 0.1 eV.", "r²SCAN+rVV10 can give a metal moments that are too large, or that the real one lacks, and can choose the wrong order."], "caution": "Some of these results are doubtful; see the notes after them.", "structure": {"cell": {"a": 7.905, "b": 8.128, "c": 8.89, "alpha": 96.23, "beta": 116.06, "gamma": 104.73}, "sites": [["Ba", "2i", 0.0272, 0.7611, 0.6866], ["Ba", "2i", 0.2066, 0.2476, 0.8063], ["Ba", "2i", 0.2807, 0.7596, 0.1926], ["Ba", "2i", 0.4621, 0.2432, 0.316], ["Pd", "2i", 0.2595, 0.001, 0.5184], ["As", "1a", 0, 0, 0]], "relaxed_in": "r²SCAN+rVV10", "starting_structure": "a calculated one from the Alexandria database"}, "values": {"magnetic_order": "ferromagnetic", "kind_of_order_is_decided_in_this_method": true, "net_moment_μB_per_formula_unit": 0.62, "magnetisation_T": 0.015, "site_moments_μB": {"Ba1": [0.05, -0.05], "Ba2": [0.05, -0.02], "Ba3": [0.04, -0.04], "Ba4": [0.05, -0.05]}, "spin_polarisation_at_fermi_level_percent": 18, "list_of_orders": [{"order": "parallel spins with another filling of the orbitals", "energy_meV_per_magnetic_atom": -8.3}, {"order": "parallel spins", "energy_meV_per_magnetic_atom": 0}, {"order": "no moments", "energy_meV_per_magnetic_atom": 21}]}, "ground_state": {"method": "r²SCAN+rVV10", "program": "dft", "energy_above_hull_meV_per_atom": 56}, "notes_on_the_results": {"notes": ["By their coarse meshes of k-points, the list's energies can be several meV off.", "This is the lowest state found from eight collinear starts. The list's distances and energies, per magnetic atom, are from rougher runs with fewer k-points, on the structure to which parallel spins first relaxed. The lowest of them is this state. The atoms that count as magnetic here are half of the Ba.", "Parallel spins gain 10.9 meV per magnetic atom by a distortion that changes the crystal's symmetry, to which an opposed start led. No other order was obtained there, so none is compared with it.", "A distortion to a lower symmetry shifts atoms by up to 0.02 Å, which is averaged out in the structure that is given."]}}